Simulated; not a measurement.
{"formula": "NiRh4Pd", "space_group": "P4/mmm", "property": "Bader charges", "method": {"name": "r²SCAN, with Bader's analysis of the density", "program": "our DFT code", "known_error": "In our tests on over 100 crystals, our DFT code's and VASP's mean charges of an element differed by 0.01 e in the median, and by about 0.3 e at most, in perchlorates, where our DFT code's match a calculation with all the electrons."}, "notes": ["Sites are numbered by element in the order of the structure's list, and are given only where an element's atoms differ by 0.05 e or more.", "A Bader charge is not an oxidation state: in a salt it's usually smaller, and in an alloy it also counts how the atoms share the space.", "Our own script averages the atoms' charges, and gives any maximum of the density on a bond between two like atoms of a non-metal or metalloid to those atoms.", "Electrons between the atoms, as in an electride, count as an atom's unless the density has a maximum there.", "The remaining notes are on the crystal's structure and ground state.", "r²SCAN can give a metal moments that are too large, or that the real one lacks, and can choose the wrong order."], "caution": "The crystal's structure or ground state is in some doubt; see the notes after the results.", "values": {"mean_charges_e": {"Ni": 0.19, "Rh": -0.03, "Pd": -0.08}, "charges_of_unlike_sites_e": {"Rh1": 0.03, "Rh2": -0.08}, "mean_basin_volumes_Å3": {"Ni": 10.7, "Rh": 14.0, "Pd": 14.3}}, "structure": {"cell": {"a": 2.684, "c": 11.266}, "sites": [["Ni", "1a", 0, 0, 0], ["Rh", "2g", 0, 0, 0.3225], ["Rh", "2h", 0.5, 0.5, 0.1572], ["Pd", "1d", 0.5, 0.5, 0.5]], "relaxed_in": "r²SCAN", "starting_structure": "a calculated one from the Alexandria database"}, "ground_state": {"method": "r²SCAN", "program": "our DFT code", "energy_above_hull_meV_per_atom": 71, "magnetic_order": "ferromagnetic", "kind_of_order_is_decided_in_this_method": false}, "notes_on_the_results": {"notes": ["The remaining notes are on the crystal's structure and ground state.", "The magnetic order is undecided, since the lowest states are too close to rank with confidence."]}, "run_times": {"this_property": ["Our DFT code, r²SCAN single point with Bader charges (6 atoms, 1,296 k-points, spin-polarised): 64 s on 4 vCPUs (AMD EPYC)."]}}